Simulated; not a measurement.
{"formula": "AlAs", "space_group": "F-43m", "property": "sound speeds, the Debye temperature, and rough estimates of the thermal conductivity", "method": {"name": "Christoffel's equation for sound, starting from the crystal as relaxed in optB88-vdW", "program": "VASP 6.6.1", "run_in": "optB88-vdW", "by_quantity": ["Debye temperature, longitudinal speed of sound, transverse speed of sound: optB88-vdW, from the elastic constants"], "in_general": "The elastic constants, from strained cells in the ground state's own method, give the speeds and the Debye temperature. Cahill's model gives the conductivity of a glass, and Slack's formula a rough one for the crystal, with no scattering calculated and the anharmonicity guessed from Poisson's ratio. In our test on 51 measured crystals, with r²SCAN's elastic constants, Slack's was typically off by a factor of 2.6, either way. The ground state's own program gives the stresses. Our own scripts fit the elastic constants to them, and apply the published formulas."}, "structure": {"cell": {"a": 5.712}, "sites": [["Al", "4a", 0, 0, 0], ["As", "4c", 0.25, 0.25, 0.25]], "relaxed_in": "optB88-vdW", "starting_structure": "a measured one from the Crystallography Open Database"}, "values": {"longitudinal_sound_speed_of_a_polycrystal_in_km/s": 5.84, "shear_sound_speed_of_a_polycrystal_in_km/s": 3.38, "Debye_mean_of_the_sound_speeds_in_km/s": 3.72, "highest_sound_speed_in_any_direction_in_km/s": 6.21, "lowest_sound_speed_in_any_direction_in_km/s": 2.78, "acoustic_impedance_of_a_polycrystal_in_MRayl": 21.2, "Debye_temperature_from_the_elastic_constants_in_K": 388, "least_lattice_thermal_conductivity_at_300_K_by_Cahill's_model_in_W/(m_K)": 0.77, "lattice_thermal_conductivity_at_300_K_by_Slack's_formula_in_W/(m_K)": 25.6}, "notes_on_the_results": {"notes": ["Sound, from the elastic constants by VASP's optB88-vdW: in a polycrystal 5.84 km/s lengthwise and 3.38 in shear, from a bulk modulus of 68.5 GPa, a shear modulus of 41.4 GPa and a density of 3.63 g/cm³. Its acoustic impedance is 21.2 MRayl.", "The three waves' speeds in km/s are 5.40, 3.85 and 3.85 along a. Over all directions they range from 2.78 to 6.21.", "Debye temperature: 388 K, from a mean speed of 3.72 km/s, which is over the single crystal's directions and weights the slowest waves most.", "Cahill's model gives 0.77 W/(m K) at 300 K for the conductivity that its lattice would have as a glass, which is roughly the least that it could have.", "Slack's formula gives 26 W/(m K) at 300 K, for 2 atoms in the primitive cell and a Grüneisen parameter of 1.49, which is only guessed from Poisson's ratio, 0.25. No scattering of phonons was calculated."]}, "run_times": {"this_calculation": ["The learned potential PET-OMat, finite-difference Hessian to precondition DFT's relaxation, 2 runs (2 atoms): 9 s each on 4 vCPUs (AMD EPYC).", "VASP, optB88-vdW relaxation in a fixed cell for the elastic constants, 2 runs (2 atoms, 7×7×7 k-mesh, 2 steps): 23 to 25 s each on 16 vCPUs (AMD EPYC).", "Together these used 14 vCPU-minutes."]}}